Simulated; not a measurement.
{"material": "amorphous Y₂O₃", "defect": "O vacancy", "method": "These results are calculated by density functional theory, in the hybrid HSE06 unless a key names another functional. The film is modelled by 6 periodic cells, with no surface, which were chosen from 12 for a low energy and a wide gap. First the learned potential PET-MAD-S 1.6 quenched them from the melt at about 600 K/ps, with springs to keep hot anions from pairing. r²SCAN then aged each by keeping whichever of over 100 local disturbances lowered it, and r²SCAN+rVV10 relaxed it to zero stress. Plain r²SCAN then relaxed its atoms once more. Each site is a random O atom of a cell. The film only relaxes about the defect, and isn't melted or annealed with it. The search can move the defect by a bond or more, and to another place at each charge. Our plane-wave PAW DFT code relaxed each charge at fixed volume and spin, first in r²SCAN (500 eV) from distorted starts and from the neighbouring charges' structures, and then in HSE06 (450 eV) from the best of those, at the k-point (¼, ¼, ¼), with Γ too for the band edges. Spin–orbit coupling and zero-point motion are left out. Charged cells have Kumagai and Oba's correction, and vertical levels that of Gake et al., both in our own code, with the film's dielectric constants from perturbation theory in r²SCAN, at Γ in one to three of its cells. A carrier that is trapped away from the defect gets a point charge of its own, even in a neutral cell. Where such a neutral has one pair and no spin, the defect's point charge is shifted by the dipole of the ions' moves. With a distant carrier the correction is rough, and can be off by more than the error stated below.", "known_error": "In our tests, mostly on vacancies, H and main-group guests in oxides and nitrides, a site's thermodynamic level in HSE06 moved by 0.05 eV in VASP at the same structures (root mean square), by 0.2 in a cell four times as large, and by 0.2 with 60% more starts, which moved a mean of six sites by 0.1. Most hardly moved, and a few by 1 eV or more. Those starts moved HSE06's vertical levels by 0.4 eV, and formation energies in both HSE06 and r²SCAN by 0.2, apart from two sites in Si₃N₄. Where we compared them, HSE06's gaps of such cells lay from about 1.5 eV under measured ones (SiO₂ and AlN) to about 1 over (Nb₂O₅), so whether a level near an edge is in a real film's gap isn't settled.", "check_against_measurements": "In HSE06, eleven vertical levels in amorphous oxides were 0.9 eV from measured absorption, photoemission and detrapping energies (root mean square), which misses our bar of 0.6, though an absorption also has the attraction that these leave out. The error in a change was 1.2 eV, against 2.1 for predicting none. HSE06's thermodynamic levels in two silicate glasses failed against redox potentials in melts: under 80% of pairs were in order, and changes were worse than predicting none. A melt compensates each charge and these cells don't, and the errors follow the defect's charge, by about 1 eV for each unit.", "definitions": "A level is the Fermi level at which two relaxed charges are equal in energy, whatever barrier lies between them. A vertical level keeps the atoms of its first charge, and has no attraction between electron and hole. Each method's edges are its own highest filled and lowest empty levels of the same cell with nothing added. They can be tail states, and they and the film's own traps can lie on the miscoordinated atoms that a fast quench leaves. U is the level at which a charge gains an electron less that at which it loses one. It is given only at sites where every carrier is on or beside the defect, so its mean needn't be the difference of the mean levels. A carrier counts as spread if under about half of it lies in a sphere of 15 atoms' volume. So small a cell can't hold a shallow, hydrogen-like state. A state with no unpaired electron is spin-restricted. Some vertical levels' final states were also tried with two unpaired electrons, of parallel or opposed spins, and the lowest that is on or beside the defect counts. Each method has its own state of each charge, which is the lowest that it found before any correction, except that one with a spread carrier has to be 0.7 eV lower to count, and one with a carrier trapped elsewhere 0.5 eV. Charges that weren't tried can be lower, as the film itself can trap further carriers. A bond is any contact within 0.45 Å of the covalent radii's sum that no third atom bridges at over 80°. But two cations, or two anions, that have two N or O neighbours in common count as bonded only if they share a filled orbital near the gap. Formation energies have the Fermi level at the method's own valence edge, and exchange atoms with O₂ molecules. They leave out what the glass itself gained, where undoing the defect shows a gain. That as first relaxed is of the vacancy where it was made, with no search. An atom's spin or share is that in its Voronoi cell. Where a state lists contacts between the film's cations, two that have an N or O neighbour in common appear only if they share a filled orbital near the gap. A real bond can be missing from that list.", "charges_tried": ["+2", "+1", "0", "−1", "−2"], "site": "4 of 6", "place_angstrom": [9.21, 3.2, 2.23], "bonds_of_the_O_that_was_there_in_r2scan": "Y at 2.20, Y at 2.26, Y at 2.27, Y at 2.38 Å", "the_host_cells_atoms_by_number_of_bonds_in_r2scan": {"O": {"3": 7, "4": 48, "5": 8}, "Y": {"5": 6, "6": 29, "7": 7}}, "structure_before_relaxing_made_from_the_r2scan_host": {"lattice_angstrom": [[11.594, -0.158, -0.03], [-0.158, 11.712, -0.091], [-0.03, -0.091, 11.628]], "positions_angstrom": {"O1": [4.39, 6.68, 3.9], "O2": [10.88, 5.79, 2.07], "O3": [1.93, 5.05, 7.48], "O4": [9.68, 0.1, 11.37], "O5": [0.72, 8.98, 9.62], "O6": [5.37, 1.79, 9.56], "O7": [0.29, 10.9, 3.52], "O8": [0.18, 8.76, 1.19], "O9": [7.73, 2.77, 11.01], "O10": [10.01, 2.57, 5.03], "O11": [1.14, 5.57, 4.32], "O12": [6.66, 1.87, 1.87], "O13": [0.48, 2.6, 2.66], "O14": [7.68, 0.02, 6.76], "O15": [8.54, 6.79, 9.41], "O16": [3.58, 3.66, 2.06], "O17": [2.38, 5.71, 10.26], "O18": [1.54, 11.53, 9.18], "O19": [6.56, 8.72, 9.88], "O20": [8.72, 8.84, 0.97], "O21": [1.76, 1.7, 5.58], "O22": [1.97, 10.77, 6.44], "O23": [4.76, 10.24, 6.23], "O24": [10.82, 11.15, 5.95], "O25": [6.28, 10.77, 0.53], "O26": [9.63, 9.56, 9.36], "O27": [0.84, 0.33, 0.73], "O28": [6.23, 0.5, 4.26], "O29": [7.48, 0.05, 9.66], "O30": [5.68, 4.64, 11.5], "O31": [7.42, 6.74, 3.65], "O32": [5.56, 7.8, 0.81], "O33": [5.82, 6.02, 9.13], "O34": [4.19, 10.88, 9.27], "O35": [10.77, 8.25, 3.87], "O36": [3.43, 8.11, 9.63], "O37": [5.31, 9.52, 3.33], "O38": [3.22, 0.29, 3.03], "O39": [2.27, 8.83, 3.68], "O40": [8.28, 9.53, 3.79], "O41": [7.39, 3.72, 4.83], "O42": [11.19, 6.35, 10.61], "O43": [7.76, 6.03, 6.47], "O44": [10.81, 8.04, 6.69], "O45": [4.17, 4.03, 8.59], "O46": [10.67, 3.0, 10.52], "O47": [2.32, 2.97, 11.19], "O48": [10.62, 0.36, 8.65], "O49": [9.75, 0.49, 2.88], "O50": [7.94, 8.93, 6.53], "O51": [10.19, 5.5, 5.2], "O52": [8.29, 3.45, 8.44], "O53": [8.42, 5.64, 0.22], "O54": [2.51, 6.45, 1.53], "O55": [10.79, 5.18, 8.13], "O56": [5.07, 7.06, 6.66], "O57": [4.27, 4.22, 5.29], "O58": [1.73, 2.42, 8.47], "O59": [4.15, 0.89, 0.37], "O60": [2.11, 7.94, 6.68], "O61": [3.02, 9.3, 0.65], "O62": [4.23, 1.31, 7.05], "Y63": [3.68, 6.21, 8.37], "Y64": [5.33, 0.02, 2.38], "Y65": [9.11, 1.6, 9.6], "Y66": [3.55, 0.23, 5.35], "Y67": [3.92, 8.02, 2.21], "Y68": [0.77, 7.26, 2.89], "Y69": [1.0, 4.16, 9.49], "Y70": [9.22, 10.59, 7.34], "Y71": [4.72, 9.48, 10.86], "Y72": [3.13, 3.23, 6.86], "Y73": [3.54, 4.79, 0.21], "Y74": [6.14, 3.82, 9.36], "Y75": [6.92, 7.51, 7.88], "Y76": [3.85, 8.34, 5.41], "Y77": [7.03, 8.42, 2.4], "Y78": [6.1, 5.54, 5.08], "Y79": [0.47, 6.19, 6.41], "Y80": [2.49, 9.68, 8.36], "Y81": [11.37, 10.82, 10.29], "Y82": [10.52, 1.73, 1.11], "Y83": [9.99, 10.01, 2.58], "Y84": [6.73, 6.69, 10.93], "Y85": [9.45, 4.77, 9.9], "Y86": [1.67, 7.62, 11.09], "Y87": [0.85, 0.73, 7.45], "Y88": [3.23, 1.34, 9.87], "Y89": [10.04, 7.06, 0.66], "Y90": [11.47, 1.03, 4.34], "Y91": [8.06, 10.09, 10.83], "Y92": [10.78, 4.19, 3.5], "Y93": [8.01, 1.88, 3.8], "Y94": [0.48, 9.55, 5.36], "Y95": [1.67, 10.49, 1.93], "Y96": [2.44, 1.93, 1.51], "Y97": [6.29, 1.05, 11.37], "Y98": [8.94, 4.13, 6.38], "Y99": [6.71, 10.37, 5.14], "Y100": [7.39, 3.91, 1.21], "Y101": [3.11, 4.91, 3.69], "Y102": [10.52, 7.62, 8.84], "Y103": [9.03, 7.47, 5.1], "Y104": [5.82, 0.15, 8.03]}}, "gap_in_hse06_ev": 5.15, "gap_in_r2scan_ev": 4.18, "levels": [{"charges": "+2/+1", "above_valence_edge_in_hse06_ev": 4.22, "below_conduction_edge_in_hse06_ev": 0.93, "above_valence_edge_in_r2scan_ev": 3.37}, {"charges": "+1/0", "above_valence_edge_in_hse06_ev": null, "below_conduction_edge_in_hse06_ev": null, "notes_on_hse06": ["Here there is no value, as our model of point charges can't reliably place the carriers of charge 0."]}, {"charges": "0/−1", "above_valence_edge_in_hse06_ev": null, "below_conduction_edge_in_hse06_ev": null, "notes_on_hse06": ["Here there is no value, as our model of point charges can't reliably place the carriers of charge 0."]}, {"charges": "−1/−2", "above_valence_edge_in_hse06_ev": 4.75, "below_conduction_edge_in_hse06_ev": 0.4, "above_valence_edge_in_r2scan_ev": 4.0}], "vertical_levels": [{"from_charge": "+2", "to_charge": "+1", "above_valence_edge_in_hse06_ev": 5.16, "below_conduction_edge_in_hse06_ev": -0.01, "notes_on_hse06": ["Here it lies within the conduction band."]}, {"from_charge": "+1", "to_charge": "+2", "above_valence_edge_in_hse06_ev": 2.88, "below_conduction_edge_in_hse06_ev": 2.27}, {"from_charge": "+1", "to_charge": "0", "above_valence_edge_in_hse06_ev": 5.29, "below_conduction_edge_in_hse06_ev": -0.14, "notes_on_hse06": ["Here it lies within the conduction band."]}, {"from_charge": "−1", "to_charge": "0", "above_valence_edge_in_hse06_ev": 3.64, "below_conduction_edge_in_hse06_ev": 1.51}, {"from_charge": "−1", "to_charge": "−2", "above_valence_edge_in_hse06_ev": 5.65, "below_conduction_edge_in_hse06_ev": -0.5, "notes_on_hse06": ["Here it lies within the conduction band."]}, {"from_charge": "−2", "to_charge": "−1", "above_valence_edge_in_hse06_ev": 3.91, "below_conduction_edge_in_hse06_ev": 1.24}], "neutral_formation_energy_as_first_relaxed_in_hse06_ev": 6.84, "neutral_formation_energy_as_first_relaxed_in_r2scan_ev": 7.12, "states_in_hse06": [{"charge": "+2", "unpaired_electrons": 0, "lowest_of_the_charges_tried_at_fermi_levels": "unknown, as one charge has no reliable energy", "formation_energy_in_hse06_ev": -2.09, "formation_energy_in_r2scan_ev": -0.3, "correction_included_in_hse06_ev": 0.17, "O_atoms_that_moved_over_1.2_angstrom_and_may_have_moved_the_defect": 2, "unpaired_electrons_tried_in_either_method": [0], "starts": {"HSE06": 1, "r²SCAN": 13}, "largest_force_ev_per_angstrom": 0.012, "relaxed_positions_of_atoms_that_moved_over_0.15_angstrom": {"O4": [9.94, -0.55, 12.12], "O6": [5.26, 1.92, 9.43], "O7": [0.1, 10.96, 3.42], "O8": [0.34, 8.62, 1.1], "O9": [8.17, 2.13, 11.71], "O10": [10.02, 2.65, 5.3], "O12": [8.8, 3.11, 2.74], "O13": [0.12, 2.44, 2.63], "O14": [7.64, 0.26, 6.42], "O17": [2.53, 5.6, 10.2], "O20": [8.52, 8.61, 0.97], "O25": [6.29, 10.93, 0.34], "O27": [1.41, 0.22, 0.4], "O28": [6.28, 0.42, 3.8], "O29": [7.66, 0.13, 9.48], "O30": [5.86, 4.36, 11.41], "O31": [7.21, 5.9, 2.87], "O33": [5.73, 6.13, 9.24], "O37": [5.33, 9.34, 3.35], "O40": [8.17, 9.09, 3.83], "O41": [7.25, 3.58, 5.56], "O43": [7.76, 6.2, 6.41], "O44": [10.94, 8.02, 6.6], "O45": [4.81, 4.45, 7.49], "O46": [10.8, 3.16, 10.27], "O48": [10.65, 0.47, 8.84], "O49": [9.4, 0.38, 3.32], "O50": [8.01, 9.12, 6.64], "O52": [8.26, 3.55, 8.71], "O53": [8.56, 5.57, 0.11], "O55": [10.75, 5.34, 7.99], "O57": [4.13, 3.95, 4.95], "O58": [2.05, 2.3, 8.51], "O59": [4.37, 1.12, 0.54], "O60": [2.31, 7.76, 6.88], "O61": [3.46, 9.74, 0.99], "O62": [4.4, 1.34, 6.71], "Y63": [3.65, 6.32, 8.26], "Y64": [5.06, -0.34, 2.17], "Y65": [9.21, 1.81, 9.72], "Y69": [1.18, 3.99, 9.51], "Y70": [9.06, 10.89, 7.48], "Y72": [3.2, 3.17, 6.72], "Y73": [3.7, 4.73, 0.2], "Y74": [6.09, 3.94, 9.09], "Y77": [6.95, 7.94, 2.46], "Y78": [5.81, 5.24, 5.52], "Y82": [9.84, 1.55, 1.53], "Y83": [9.75, 10.03, 2.57], "Y85": [9.64, 4.95, 9.85], "Y86": [1.62, 7.46, 11.03], "Y88": [3.14, 1.1, 10.13], "Y90": [11.35, 1.02, 4.47], "Y93": [7.92, 1.81, 4.58], "Y94": [0.4, 9.65, 5.26], "Y96": [2.3, 1.95, 1.56], "Y97": [6.28, 1.12, 11.17], "Y98": [9.01, 4.34, 6.56], "Y99": [6.71, 10.37, 4.93], "Y100": [7.5, 4.3, 1.47], "Y101": [3.07, 5.01, 3.57], "Y102": [10.52, 7.75, 8.76], "Y103": [9.17, 7.57, 5.27], "Y104": [5.76, 0.22, 7.87]}}, {"charge": "+1", "unpaired_electrons": 1, "carriers": "on or beside the defect", "lowest_of_the_charges_tried_at_fermi_levels": "unknown, as one charge has no reliable energy", "formation_energy_in_hse06_ev": 2.14, "formation_energy_in_r2scan_ev": 3.06, "correction_included_in_hse06_ev": 0.0, "O_atoms_that_moved_over_1.2_angstrom_and_may_have_moved_the_defect": 2, "atoms_with_most_spin": [{"atom": "Y97", "spin": 0.21, "from_where_the_vacancy_was_made_angstrom": 4.3, "bonds": "O at 2.19, O at 2.21, O at 2.24, O at 2.24, O at 2.48 Å"}, {"atom": "Y100", "spin": 0.17, "from_where_the_vacancy_was_made_angstrom": 2.2, "bonds": "O at 2.17, O at 2.17, O at 2.19, O at 2.37, O at 2.61 Å"}, {"atom": "Y64", "spin": 0.17, "from_where_the_vacancy_was_made_angstrom": 5.2, "bonds": "O at 2.13, O at 2.22, O at 2.28, O at 2.33, O at 2.44 Å"}], "unpaired_electrons_tried_in_either_method": [1], "starts": {"HSE06": 1, "r²SCAN": 31}, "largest_force_ev_per_angstrom": 0.019, "relaxed_positions_of_atoms_that_moved_over_0.15_angstrom": {"O4": [9.89, -0.59, 12.15], "O6": [5.3, 1.93, 9.47], "O7": [0.07, 10.95, 3.42], "O9": [8.28, 2.18, 11.63], "O10": [10.02, 2.64, 5.31], "O12": [8.85, 3.13, 2.75], "O13": [0.1, 2.42, 2.63], "O14": [7.66, 0.24, 6.46], "O16": [3.41, 3.67, 2.01], "O17": [2.54, 5.65, 10.22], "O20": [8.46, 8.57, 0.99], "O25": [6.26, 10.94, 0.36], "O27": [1.29, 0.22, 0.45], "O28": [6.09, 0.45, 4.1], "O29": [7.67, 0.13, 9.51], "O30": [5.83, 4.37, 11.39], "O31": [7.12, 5.85, 2.91], "O33": [5.74, 6.14, 9.23], "O40": [8.14, 9.05, 3.85], "O41": [7.25, 3.58, 5.56], "O43": [7.76, 6.2, 6.42], "O45": [4.81, 4.45, 7.49], "O46": [10.83, 3.18, 10.19], "O48": [10.67, 0.46, 8.83], "O49": [9.34, 0.34, 3.34], "O50": [8.01, 9.11, 6.66], "O52": [8.26, 3.58, 8.68], "O53": [8.52, 5.54, 0.12], "O55": [10.75, 5.37, 8.0], "O57": [4.14, 3.98, 4.93], "O58": [2.04, 2.34, 8.48], "O59": [4.25, 1.03, 0.46], "O60": [2.29, 7.78, 6.84], "O62": [4.38, 1.34, 6.8], "Y63": [3.66, 6.33, 8.25], "Y64": [5.19, -0.13, 2.26], "Y65": [9.21, 1.83, 9.67], "Y69": [1.19, 4.04, 9.5], "Y70": [9.08, 10.87, 7.5], "Y72": [3.19, 3.19, 6.7], "Y74": [6.09, 3.96, 9.08], "Y77": [6.91, 7.9, 2.48], "Y78": [5.83, 5.26, 5.48], "Y82": [9.8, 1.53, 1.53], "Y83": [9.74, 9.99, 2.56], "Y85": [9.63, 4.95, 9.87], "Y88": [3.18, 1.14, 10.06], "Y90": [11.33, 1.02, 4.47], "Y93": [7.87, 1.82, 4.54], "Y94": [0.41, 9.66, 5.27], "Y96": [2.28, 1.93, 1.51], "Y97": [6.3, 1.2, 11.27], "Y98": [9.02, 4.34, 6.56], "Y100": [7.45, 4.22, 1.51], "Y101": [3.08, 5.03, 3.54], "Y103": [9.17, 7.58, 5.3]}}, {"charge": "0", "unpaired_electrons": 2, "carriers": "bound, but perhaps away from the defect", "lowest_of_the_charges_tried_at_fermi_levels": "unknown, as one charge has no reliable energy", "O_atoms_that_moved_over_1.2_angstrom_and_may_have_moved_the_defect": 2, "atoms_with_most_spin": [{"atom": "Y100", "spin": 0.43, "from_where_the_vacancy_was_made_angstrom": 2.2, "bonds": "O at 2.16, O at 2.18, O at 2.20, O at 2.30 Å"}, {"atom": "Y64", "spin": 0.2, "from_where_the_vacancy_was_made_angstrom": 5.2, "bonds": "O at 2.12, O at 2.22, O at 2.25, O at 2.39, O at 2.47 Å"}, {"atom": "Y97", "spin": 0.19, "from_where_the_vacancy_was_made_angstrom": 4.4, "bonds": "O at 2.19, O at 2.25, O at 2.26, O at 2.27, O at 2.44, O at 2.56 Å"}, {"atom": "Y73", "spin": 0.12, "from_where_the_vacancy_was_made_angstrom": 6.0, "bonds": "O at 2.11, O at 2.21, O at 2.22, O at 2.25, O at 2.65 Å"}], "other_minima": [{"uncorrected_energy_over_this_in_hse06_ev": 0.1, "unpaired_electrons": 0}, {"uncorrected_energy_over_this_in_hse06_ev": 0.28, "unpaired_electrons": 0}], "unpaired_electrons_tried_in_either_method": [0, 2], "starts": {"HSE06": 3, "r²SCAN": 45}, "largest_force_ev_per_angstrom": 0.024, "relaxed_positions_of_atoms_that_moved_over_0.15_angstrom": {"O4": [9.77, -0.02, 11.51], "O6": [5.27, 1.9, 9.28], "O9": [8.19, 2.31, 11.68], "O10": [10.04, 2.58, 5.26], "O12": [8.83, 3.19, 2.71], "O13": [0.12, 2.47, 2.61], "O14": [7.68, 0.25, 6.4], "O15": [8.6, 6.92, 9.54], "O16": [3.3, 3.64, 1.97], "O17": [2.57, 5.62, 10.23], "O20": [8.54, 8.7, 1.0], "O25": [6.25, 11.05, 0.31], "O27": [1.06, 0.17, 0.58], "O28": [6.19, 0.48, 4.01], "O29": [7.62, 0.16, 9.42], "O30": [5.75, 3.74, 11.29], "O31": [7.41, 6.52, 3.99], "O32": [5.55, 8.03, 0.76], "O33": [5.73, 6.08, 9.44], "O40": [8.19, 9.25, 3.84], "O41": [7.31, 3.58, 5.55], "O43": [7.83, 6.07, 6.76], "O44": [10.94, 7.97, 6.71], "O45": [4.8, 4.48, 7.53], "O46": [10.83, 3.16, 10.35], "O49": [9.47, 0.36, 3.15], "O50": [7.94, 9.08, 6.65], "O52": [8.33, 3.49, 8.75], "O56": [5.15, 7.22, 6.74], "O57": [4.24, 4.07, 4.92], "O58": [2.0, 2.39, 8.39], "O60": [2.29, 7.82, 6.83], "O62": [4.36, 1.35, 6.7], "Y64": [5.22, -0.07, 2.21], "Y65": [9.28, 1.68, 9.81], "Y66": [3.47, 0.2, 5.21], "Y69": [1.14, 4.08, 9.46], "Y70": [9.08, 10.86, 7.43], "Y72": [3.25, 3.24, 6.65], "Y73": [3.74, 4.63, 0.16], "Y74": [6.15, 3.93, 9.03], "Y75": [6.94, 7.62, 7.98], "Y77": [6.94, 8.02, 2.59], "Y78": [5.99, 5.38, 5.44], "Y82": [9.89, 1.63, 1.45], "Y83": [9.85, 9.89, 2.65], "Y84": [6.85, 6.88, 11.02], "Y85": [9.61, 4.9, 9.94], "Y93": [7.92, 1.85, 4.48], "Y96": [2.23, 1.89, 1.43], "Y97": [6.19, 1.34, 11.19], "Y98": [9.07, 4.22, 6.64], "Y99": [6.69, 10.38, 4.99], "Y101": [3.13, 5.04, 3.51], "Y104": [5.79, 0.23, 7.85]}}, {"charge": "−1", "unpaired_electrons": 1, "carriers": "on or beside the defect", "lowest_of_the_charges_tried_at_fermi_levels": "unknown, as one charge has no reliable energy", "formation_energy_in_hse06_ev": 11.06, "formation_energy_in_r2scan_ev": 10.47, "correction_included_in_hse06_ev": 0.15, "O_atoms_that_moved_over_1.2_angstrom_and_may_have_moved_the_defect": 2, "atoms_with_most_spin": [{"atom": "Y64", "spin": 0.2, "from_where_the_vacancy_was_made_angstrom": 5.2, "bonds": "O at 2.12, O at 2.21, O at 2.25, O at 2.42, O at 2.49 Å"}, {"atom": "Y97", "spin": 0.2, "from_where_the_vacancy_was_made_angstrom": 4.4, "bonds": "O at 2.20, O at 2.23, O at 2.26, O at 2.27, O at 2.37, O at 2.66 Å"}, {"atom": "Y100", "spin": 0.17, "from_where_the_vacancy_was_made_angstrom": 2.3, "bonds": "O at 2.16, O at 2.21, O at 2.25, O at 2.30 Å"}], "unpaired_electrons_tried_in_either_method": [1], "starts": {"HSE06": 1, "r²SCAN": 34}, "largest_force_ev_per_angstrom": 0.027, "relaxed_positions_of_atoms_that_moved_over_0.15_angstrom": {"O1": [4.34, 6.78, 4.03], "O2": [10.73, 5.79, 2.16], "O4": [9.76, 0.01, 11.5], "O6": [5.29, 1.9, 9.27], "O9": [8.17, 2.34, 11.67], "O10": [10.01, 2.59, 5.26], "O12": [8.78, 3.21, 2.72], "O13": [0.07, 2.47, 2.61], "O14": [7.67, 0.27, 6.37], "O15": [8.6, 6.96, 9.59], "O16": [3.23, 3.6, 1.97], "O17": [2.58, 5.62, 10.24], "O20": [8.57, 8.72, 1.01], "O25": [6.29, 11.11, 0.3], "O27": [1.06, 0.1, 0.6], "O28": [6.15, 0.46, 4.02], "O29": [7.66, 0.15, 9.37], "O30": [5.72, 3.69, 11.28], "O31": [7.39, 6.57, 4.08], "O32": [5.63, 8.28, 0.75], "O33": [5.73, 6.09, 9.46], "O34": [4.2, 10.94, 9.13], "O40": [8.21, 9.26, 3.85], "O41": [7.29, 3.59, 5.57], "O43": [7.83, 6.07, 6.81], "O44": [10.94, 7.98, 6.72], "O45": [4.78, 4.5, 7.55], "O46": [10.82, 3.18, 10.34], "O48": [10.67, 0.5, 8.7], "O49": [9.44, 0.35, 3.16], "O50": [7.94, 9.09, 6.67], "O52": [8.32, 3.5, 8.75], "O56": [5.14, 7.25, 6.77], "O57": [4.25, 4.05, 4.93], "O58": [1.98, 2.4, 8.38], "O60": [2.28, 7.83, 6.84], "O62": [4.35, 1.37, 6.71], "Y63": [3.69, 6.34, 8.29], "Y64": [5.22, -0.13, 2.21], "Y65": [9.28, 1.69, 9.83], "Y66": [3.49, 0.21, 5.21], "Y67": [3.99, 7.91, 2.12], "Y69": [1.15, 4.09, 9.48], "Y70": [9.06, 10.89, 7.45], "Y72": [3.23, 3.26, 6.65], "Y73": [3.75, 4.63, 0.19], "Y74": [6.14, 3.95, 9.04], "Y75": [6.94, 7.64, 8.01], "Y77": [6.96, 8.02, 2.6], "Y78": [5.97, 5.42, 5.45], "Y82": [9.82, 1.65, 1.47], "Y83": [9.86, 9.88, 2.65], "Y84": [6.8, 6.91, 11.08], "Y85": [9.59, 4.91, 9.93], "Y92": [10.66, 4.19, 3.6], "Y93": [7.88, 1.86, 4.49], "Y96": [2.22, 1.85, 1.39], "Y97": [6.18, 1.37, 11.21], "Y98": [9.06, 4.23, 6.65], "Y100": [7.32, 4.07, 1.31], "Y101": [3.15, 5.01, 3.5], "Y103": [9.01, 7.46, 5.28], "Y104": [5.8, 0.24, 7.83]}}, {"charge": "−2", "unpaired_electrons": 0, "carriers": "on or beside the defect", "lowest_of_the_charges_tried_at_fermi_levels": "unknown, as one charge has no reliable energy", "formation_energy_in_hse06_ev": 15.81, "formation_energy_in_r2scan_ev": 14.47, "correction_included_in_hse06_ev": 0.42, "O_atoms_that_moved_over_1.2_angstrom_and_may_have_moved_the_defect": 2, "unpaired_electrons_tried_in_either_method": [0], "starts": {"HSE06": 1, "r²SCAN": 28}, "largest_force_ev_per_angstrom": 0.019, "relaxed_positions_of_atoms_that_moved_over_0.15_angstrom": {"O1": [4.25, 6.67, 4.07], "O6": [5.29, 1.94, 9.2], "O9": [8.22, 2.44, 11.58], "O10": [10.01, 2.59, 5.23], "O12": [8.79, 3.27, 2.71], "O13": [0.02, 2.44, 2.54], "O14": [7.67, 0.24, 6.37], "O15": [8.59, 6.94, 9.56], "O16": [3.19, 3.58, 1.91], "O17": [2.58, 5.64, 10.21], "O25": [6.27, 11.17, 0.28], "O27": [1.1, 0.05, 0.54], "O28": [5.98, 0.4, 4.13], "O29": [7.65, 0.18, 9.37], "O30": [5.73, 3.75, 11.19], "O31": [7.41, 6.52, 4.06], "O32": [5.67, 8.32, 0.78], "O33": [5.73, 6.12, 9.41], "O34": [4.22, 10.96, 9.15], "O37": [5.35, 9.12, 3.56], "O38": [3.13, 0.31, 2.86], "O40": [8.24, 9.24, 3.85], "O41": [7.26, 3.56, 5.57], "O43": [7.81, 6.05, 6.79], "O45": [4.77, 4.52, 7.49], "O46": [10.84, 3.2, 10.28], "O47": [2.3, 2.92, 11.01], "O49": [9.41, 0.33, 3.18], "O50": [7.95, 9.07, 6.66], "O52": [8.33, 3.5, 8.71], "O56": [5.15, 7.24, 6.74], "O57": [4.25, 3.96, 4.89], "O58": [1.96, 2.41, 8.34], "O59": [4.14, 1.02, 0.24], "O60": [2.27, 7.84, 6.83], "O62": [4.3, 1.35, 6.73], "Y63": [3.68, 6.36, 8.26], "Y64": [5.25, 0.28, 2.12], "Y65": [9.32, 1.7, 9.79], "Y66": [3.56, 0.21, 5.16], "Y67": [4.02, 7.85, 2.13], "Y69": [1.13, 4.11, 9.43], "Y70": [9.08, 10.87, 7.42], "Y72": [3.22, 3.25, 6.63], "Y73": [3.75, 4.62, 0.16], "Y74": [6.15, 3.98, 8.97], "Y75": [6.93, 7.63, 8.01], "Y77": [7.0, 7.99, 2.61], "Y78": [5.94, 5.38, 5.43], "Y82": [9.69, 1.65, 1.47], "Y83": [9.88, 9.88, 2.65], "Y84": [6.77, 6.9, 11.07], "Y85": [9.56, 4.9, 9.95], "Y92": [10.65, 4.19, 3.57], "Y93": [7.79, 1.85, 4.43], "Y96": [2.11, 1.87, 1.33], "Y97": [6.23, 1.43, 11.12], "Y98": [9.05, 4.21, 6.62], "Y99": [6.67, 10.31, 5.0], "Y100": [7.27, 4.05, 1.33], "Y101": [3.11, 4.93, 3.49], "Y103": [9.01, 7.44, 5.28], "Y104": [5.8, 0.24, 7.82]}}]}